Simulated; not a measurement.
{"formula": "Nb2B3", "space_group": "Cmcm", "property": "lattice thermal conductivity", "of": {"temperature_K": 300}, "method": {"name": "the phonons' Boltzmann equation with three-phonon, four-phonon and isotope scattering but none by electrons, and wave-like tunnelling between branches, on forces from r²SCAN", "program": "The DFT code, phono3py 4.13 and FourPhonon 1.3, with our own scripts for the force constants", "known_error": "In our test on six metals, against the lattice's part in published calculations that have the electrons' scattering, three came within 15% and three were about 2 to 4 times too high, and four carbides and nitrides that we checked for their high values were 4 to 9 times too high."}, "notes": ["The conductivity is a mean over directions, for the perfect lattice as it is at 0 K, whether or not that survives to this temperature.", "The force constants were fitted to the forces in 128 randomly displaced supercells, without the long-range forces of Born charges, which need a gap.", "In r²SCAN the crystal has no gap, or one of under 0.1 eV. Heat that electrons carry, which is most of a good metal's, is left out, and so is their scattering of phonons. In our test, InAs, InSb and black phosphorus, whose calculated gaps are under 0.1 eV, came within 13% of their measured conductivities. Cu, TiC and θ-TaN came within 15% of the lattice's part in published calculations that have that scattering, but W was 4 times as high. Al was about 2 to 3.5 times as high as published even without it.", "The strongest bonds set the cubic forces' share, which says little of a loosely held atom.", "The carriers' medians are weighted by the heat that each mode carries, and that of the free path needn't be the product of the other two. These medians follow whichever modes still carry the heat, so more scattering can raise them.", "Branches are counted from the lowest at each wavevector.", "The phonons' mesh has 1,014 wavevectors, and a listed mode's share of the heat is that of all its equivalent wavevectors together. The modes nearest Γ also stand for the longer waves that the mesh misses, so their shares, and those of the lowest frequencies, depend on the mesh.", "The grains' walls are taken to scatter every phonon.", "The heat capacity and the diffusivity too are the vibrations' alone.", "The supercells' electrons are smeared by 0.2 eV, which weakens any anomaly that comes from the Fermi surface.", "Wavevectors q are in the reciprocal axes of the conventional cell."], "caution": "Some of these results are doubtful; see the notes after them.", "structure": {"cell": {"a": 3.308, "b": 19.487, "c": 3.128}, "sites": [["Nb", "4c", 0, 0.0689, 0.25], ["Nb", "4c", 0, 0.7975, 0.25], ["B", "4c", 0, 0.3844, 0.25], ["B", "4c", 0, 0.477, 0.25], ["B", "4c", 0, 0.6652, 0.25]], "relaxed_in": "r²SCAN", "starting_structure": "a calculated one from the Materials Project"}, "values": {"conductivity_W_per_m_K": 69, "conductivity_by_axis_W_per_m_K": {"a": 74, "b": 47, "c": 86}, "isotopically_pure_conductivity_W_per_m_K": 71, "conductivity_in_100_nm_grains_W_per_m_K": 26, "lattice_thermal_diffusivity_mm2_per_s": 25, "isochoric_heat_capacity_MJ_per_m3_K": 2.8, "heat_carriers": {"median_free_path_nm": 200, "median_speed_km_per_s": 4.3, "median_lifetime_ps": 43, "percent_of_heat_capacity_that_carries_half_the_heat": 2.1}, "frequency_below_which_heat_is_carried_cm-1": {"50%": 144, "90%": 202}, "percent_of_heat_by_frequency_cm-1": {"0 to 75": 13, "75 to 100": 10, "100 to 125": 13, "125 to 150": 19, "150 to 175": 21, "175 to 200": 13, "200 to 225": 6, "over 225": 4}, "percent_of_heat_by_branch": {"1": 26, "2": 16, "3": 29, "4": 7, "5": 10, "6": 3, "7 to 30": 7}, "modes_that_carry_the_most_heat": [{"branch": 3, "at": "q = (1/13, 0, 0)", "equivalent_wavevectors": 2, "frequency_cm-1": 64, "speed_km_per_s": 7.9, "lifetime_ps": 150, "percent_of_heat": 2.3}, {"branch": 3, "at": "q = (1/13, 1/3, 1/13)", "equivalent_wavevectors": 8, "frequency_cm-1": 111, "speed_km_per_s": 7.9, "lifetime_ps": 47, "percent_of_heat": 2.0}, {"branch": 3, "at": "q = (2/13, 0, 0)", "equivalent_wavevectors": 2, "frequency_cm-1": 121, "speed_km_per_s": 6.8, "lifetime_ps": 260, "percent_of_heat": 1.9}, {"branch": 3, "at": "q = (0, 0, 1/13)", "equivalent_wavevectors": 2, "frequency_cm-1": 73, "speed_km_per_s": 8.6, "lifetime_ps": 94, "percent_of_heat": 1.8}, {"branch": 3, "at": "q = (0, 1/3, 1/13)", "equivalent_wavevectors": 4, "frequency_cm-1": 88, "speed_km_per_s": 8.4, "lifetime_ps": 62, "percent_of_heat": 1.8}, {"branch": 3, "at": "q = (2/13, 1/3, 0)", "equivalent_wavevectors": 4, "frequency_cm-1": 132, "speed_km_per_s": 6.7, "lifetime_ps": 98, "percent_of_heat": 1.3}, {"branch": 1, "at": "q = (1/13, 1/3, 1/13)", "equivalent_wavevectors": 8, "frequency_cm-1": 64, "speed_km_per_s": 5.0, "lifetime_ps": 72, "percent_of_heat": 1.3}, {"branch": 3, "at": "q = (1/13, 1/3, 0)", "equivalent_wavevectors": 4, "frequency_cm-1": 84, "speed_km_per_s": 8.3, "lifetime_ps": 48, "percent_of_heat": 1.2}], "heat_capacity_weighted_anharmonic_linewidth_percent_of_frequency": 0.4, "cubic_forces_at_classical_thermal_displacements_percent_of_harmonic": 12, "four_phonon_percent_of_heat_carrying_phonons_scattering": 3, "tunnelling_percent_of_conductivity": 0}, "ground_state": {"method": "r²SCAN", "program": "dft", "energy_above_hull_meV_per_atom": 0, "magnetic_order": "none"}, "notes_on_the_results": {"notes": ["Its phonons live so long that scattering by electrons, which is left out, may well dominate. So the conductivity may be several times too high, and fall too fast with temperature.", "The conductivity would be 3% higher without four-phonon scattering, and 4% lower in the relaxation-time approximation.", "Our own correction for the longest sound waves, which phono3py's mesh samples poorly, gives 8% of the conductivity.", "A separate calculation of its harmonic spectrum, by frozen waves, found no imaginary mode at its own wavevectors."]}, "run_times": {"this_property": ["Drawing of randomly displaced supercells: 2 s on 4 vCPUs (Intel Xeon).", "r²SCAN single point, 132 runs: from 6 s (30 atoms, 72 k-points) to 52 s (50 atoms, 100 k-points) on 16 vCPUs, summing to 40 min.", "phono3py and FourPhonon, phonon Boltzmann transport with three-phonon scattering and randomly sampled four-phonon processes, after a fit of force constants to given forces (10 atoms, 1,014 three-phonon q-points): 4.0 min on 16 vCPUs (Intel Xeon).", "Together these used 12 vCPU-hours."]}}